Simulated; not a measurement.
{"formula": "Cs3MnZr7Cl20", "space_group": "R-3c", "property": "spin–orbit splittings at the band edges", "method": {"name": "r²SCAN with spin–orbit coupling", "program": "dft", "known_error": "In our tests on 11 semiconductors with no atom heavier than tellurium, r²SCAN's split-off energies were typically 5% under the measured ones (in Carrier and Wei, arXiv:cond-mat/0403409), while its gaps are usually too narrow, and its spin splittings have had only one test against measurement (Sakano et al., arXiv:1205.3005)."}, "notes": ["The bands, and so the gap, were made self-consistent with spin–orbit coupling, with no atom moved.", "The crystal has an inversion, which with time reversal keeps every level twofold, so no band's spins are split.", "The remaining notes are on the crystal's structure and ground state.", "The gap of a halide in r²SCAN+rVV10 is typically 25 to 35% too narrow, by our tests."], "structure": {"cell": {"a": 12.791, "c": 35.066}, "sites": [["Cs", "18d", 0.5, 0, 0], ["Mn", "6b", 0, 0, 0], ["Zr", "6a", 0, 0, 0.25], ["Zr", "36f", 0.0032, 0.1547, 0.0399], ["Cl", "12c", 0, 0, 0.1798], ["Cl", "18e", 0.1856, 0, 0.25], ["Cl", "18e", 0.6611, 0, 0.25], ["Cl", "36f", 0.0033, 0.1648, 0.9149], ["Cl", "36f", 0.0044, 0.4973, 0.1667]], "relaxed_in": "r²SCAN+rVV10", "starting_structure": "a calculated one from the Materials Project"}, "values": {"r²SCAN_gap_without_the_coupling_eV": 1.39, "r²SCAN_gap_with_the_coupling_eV": 1.35, "valence_top_at": "Γ", "conduction_bottom_at": "Γ", "valence_spin_splitting_meV": 0, "valence_spin_splitting_coefficient_α_eV_Å": 0, "conduction_spin_splitting_meV": 0, "conduction_spin_splitting_coefficient_α_eV_Å": 0}, "ground_state": {"method": "r²SCAN+rVV10", "program": "dft", "energy_above_hull_meV_per_atom": 3, "magnetic_order": "none"}, "notes_on_the_results": {"notes": ["Without the coupling, neither edge is a threefold level that lies clear of the other bands, so no split-off energy is given."]}, "run_times": {"this_property": ["r²SCAN single point, 2 runs (62 atoms): 17 s (9 k-points) and 26 s (3×3×3 k-mesh) on 16 vCPUs (Intel Xeon).", "r²SCAN single point with band energies, 2 runs (62 atoms, 9 k-points): 34 s (bands at 4 k-points) and 54 s (bands at 24 k-points) on 16 vCPUs (Intel Xeon).", "r²SCAN+SOC single point with band energies (62 atoms, 9 k-points, with a search for the band edges over many further k-points): 1.8 min on 16 vCPUs (Intel Xeon).", "Together these used 63 vCPU-minutes."]}}